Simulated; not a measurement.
{"formula": "BaPdCr2O8", "space_group": "P-3", "property": "core-level binding energy in X-ray photoemission", "of": {"line": "O 1s"}, "method": {"name": "HSE06 without the valence electrons' spin–orbit coupling, with a core electron taken out of one atom in a supercell of 36 atoms, and the valence electrons relaxed (ΔSCF)", "program": "dft", "known_error": "In our tests without moments, this calculation in HSE06 missed 25 measured lines of B to Ti by 0.45 eV on average, mostly on the low side."}, "notes": ["The spins were started in the crystal's ferromagnetic order.", "Counted from the valence band's top, an energy tells as much of that top as of the atom's charge, and a spectrum that is counted from the Fermi level would lie higher.", "The sites of O are numbered as the structure lists them, and a value without a site is the mean over its atoms.", "The energies are the calculation's own, with no measured line to set their scale. In the supercell, the DFT code's search for a lower state of the electrons was off. Satellites, vibrations and surfaces are left out.", "The remaining notes are on the crystal's structure and ground state.", "r²SCAN can choose the wrong magnetic order, or give one to a crystal that really has none."], "caution": "The crystal's structure or ground state is in some doubt; see the notes after the results.", "structure": {"cell": {"a": 5.247, "c": 7.489}, "sites": [["Ba", "1a", 0, 0, 0], ["Pd", "1b", 0, 0, 0.5], ["Cr", "2d", "1/3", "2/3", 0.2526], ["O", "2d", "1/3", "2/3", 0.0343], ["O", "6g", 0.0697, 0.3399, 0.3181]], "relaxed_in": "r²SCAN", "starting_structure": "a calculated one from the Alexandria database"}, "values": {"binding_energy_from_the_valence_band_top_eV": 527.7, "binding_energy_from_the_valence_band_top_by_site_eV": {"O1": 527.69, "O2": 527.71}, "counted_from": "the valence band's top"}, "ground_state": {"method": "r²SCAN", "program": "dft", "energy_above_hull_meV_per_atom": 40, "magnetic_order": "ferromagnetic", "kind_of_order_is_decided_in_this_method": false}, "notes_on_the_results": {"notes": ["The same calculation in plain r²SCAN gives a mean of 529.03 eV. Part of that difference is the core's own, and alike in all of the element's crystals.", "The hole leaves the supercell charged. The DFT code adds 0.49 eV for its periodic images, with the electrons' permittivity of 4.6 to 5.6 that it gives in PBEsol+U.", "The energies include +0.06 eV, by which a finer search of the k-points moves their zero in the ground state's own functional.", "The remaining notes are on the crystal's structure and ground state.", "The magnetic order is undecided, since the lowest states are too close to rank with confidence.", "The gap depends on the order: in r²SCAN and on the same k-points, another state, with opposed spins and no net moment, has a gap that is 0.06 eV wider.", "Without a U, the gap in r²SCAN of a compound with moments on an open d shell can be several times too narrow."]}, "run_times": {"this_property": ["HSE06 single point (12 atoms, 48 k-points, spin-polarised): 19 s on 16 vCPUs (AMD EPYC).", "PBEsol+U DFPT permittivity and Born charges with their ground state (12 atoms, 192 k-points, further k-points of its own for the field's response, spin-polarised): 32 s on 16 vCPUs (AMD EPYC).", "pydefect, image-charge correction: 2 s on 4 vCPUs (AMD EPYC).", "HSE06 ΔSCF core-level binding energy from a ground state and a core-hole run (36 atoms, 16 k-points, spin-polarised): 16 min on 16 vCPUs (AMD EPYC).", "HSE06 ΔSCF core-level binding energy from a ground state and a core-hole run (36 atoms, 16 k-points, spin-polarised): 29 min on 32 vCPUs (Intel Xeon).", "r²SCAN single point (12 atoms, 48 k-points, spin-polarised): 10 s on 4 vCPUs (Intel Xeon).", "r²SCAN ΔSCF core-level binding energy from a ground state and a core-hole run, 2 runs (36 atoms, 16 k-points, spin-polarised): 37 s to 1.7 min each on 16 vCPUs (AMD EPYC).", "Together these used 21 vCPU-hours."]}}